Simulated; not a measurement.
{"formula": "RbSbS2", "space_group": "P-1", "property": "point defect", "of": {"defect": "Sb on Rb's site", "site_is_one_of": [["Rb", "2i", 0.1702, 0.4361, 0.3466], ["Rb", "2i", 0.2118, 0.8907, 0.0778]]}, "method": {"name": "r²SCAN+rVV10 supercell at one k-point, searched from several starting structures in PBEsol, corrected for its size, and set against HSE06's band edges", "program": "VASP 6.6.1, with our DFT code for the band edges and the permittivity, and pydefect 0.10.1 for the correction"}, "notes": ["Charges from +4 to −4 were calculated, in a supercell of 48 atoms whose images lie 10.2 Å apart. There, at one mean-value k-point, away from Γ, VASP relaxed 37 defect structures with PBEsol, and then, with r²SCAN+rVV10, the best at each charge that the defect held. A relaxation stops, often at its first step in the second functional, once it is predicted to gain under 4 meV more in the first or 8 meV in the second, and that gain is counted. One that runs out of steps may have up to 50 meV left. The size correction (after Kumagai and Oba) uses a static permittivity of 6 to 46 by axis.", "Only the nearest neighbours are listed, so longer bonds may be left out.", "The remaining notes are on the crystal's structure and ground state.", "A measured crystal that otherwise matches it is reported with a distortion to a lower symmetry, which the calculated one lacks.", "The gap in r²SCAN+rVV10 is typically 20 to 30% too narrow, by our tests."], "caution": "Some of these results are doubtful; see the notes after them.", "structure": {"cell": {"a": 6.45, "b": 6.467, "c": 12.095, "alpha": 101.11, "beta": 99.47, "gamma": 103.97}, "sites": [["Rb", "2i", 0.1702, 0.4361, 0.3466], ["Rb", "2i", 0.2118, 0.8907, 0.0778], ["Sb", "2i", 0.2843, 0.9877, 0.5868], ["Sb", "2i", 0.3051, 0.4161, 0.8463], ["S", "2i", 0.2611, 0.0235, 0.8179], ["S", "2i", 0.2915, 0.3754, 0.6239], ["S", "2i", 0.3056, 0.4226, 0.0922], ["S", "2i", 0.3285, 0.983, 0.3665]], "relaxed_in": "r²SCAN+rVV10", "starting_structure": "a calculated one from the Materials Project"}, "values": {"stable_charges": null, "transition_levels": null, "formation_energy_with_fermi_level_at_valence_band_top_eV": null, "formation_energy_with_fermi_level_in_mid_gap_eV": null}, "ground_state": {"method": "r²SCAN+rVV10", "program": "our DFT code", "energy_above_hull_meV_per_atom": 0, "magnetic_order": "none"}, "notes_on_the_results": {"notes": ["The band edges are HSE06's, by our DFT code, 2.7 eV apart. Aligned by the mean electrostatic potential, HSE06's valence-band top lies 0.31 eV below r²SCAN+rVV10's, and its conduction-band bottom 0.26 eV above r²SCAN+rVV10's, whose gap is 2.13 eV with the supercell's settings. These values leave out spin–orbit coupling, which hardly changes the ground state's gap. Unless it is said below, a deep level stays put while those edges move, so its depth changes by that edge's shift.", "The defect's levels aren't settled, since at a charge of +4 the whole cell rearranged. Started from the same rearrangement, the perfect supercell gains nothing that matters in PBEsol, so the rearrangement is the defect's own, and reaches too far for this cell.", "The study goes on without counting those runs of the defect, so none of the numbers below is settled. As the Fermi level rises through the gap, the defect's charge goes from +2 to 0, then −2, then −4. (+2/0) lies 1.45 eV above the valence-band top and 1.24 eV below the conduction-band bottom. It takes more than one electron at once (negative U), and there the charge +1 lies 0.21 eV higher. (0/−2) lies 2.07 eV above the valence-band top and 0.62 eV below the conduction-band bottom. It takes more than one electron at once (negative U), and there the charge −1 lies 0.18 eV higher. (−2/−4) lies 2.11 eV above the valence-band top and 0.58 eV below the conduction-band bottom. It takes more than one electron at once (negative U), and there the charge −3 lies 0.17 eV higher.", "At a charge of +2, it has 5 S at 2.49 to 3.12 Å and 1 Sb at 4.06 Å, where Rb had 7 S at 3.32 to 3.53 Å and 3 Sb at 3.81 to 3.97 Å (of which 2 Sb are now 4.21 to 4.39 Å away and 2 S are now 3.87 to 4.48 Å away), and lies 0.8 Å off the site. At a charge of 0, it has 5 S at 2.50 to 3.68 Å and 2 Sb at 3.14 to 3.90 Å, where Rb had 7 S at 3.32 to 3.53 Å and 3 Sb at 3.81 to 3.97 Å (of which 1 Sb is now 4.44 Å away and 2 S are now 3.87 to 4.35 Å away), and lies 0.9 Å off the site. At a charge of −2, it has 3 S at 2.56 to 3.43 Å and 3 Sb at 2.97 to 4.00 Å, where Rb had 7 S at 3.32 to 3.53 Å and 3 Sb at 3.81 to 3.97 Å (of which 4 S are now 3.78 to 4.49 Å away), and lies 1.2 Å off the site. At a charge of −4, it has 4 S at 2.52 to 3.67 Å and 3 Sb at 2.99 to 3.68 Å, where Rb had 7 S at 3.32 to 3.53 Å and 3 Sb at 3.81 to 3.97 Å (of which 3 S are now 4.16 to 4.30 Å away), and lies 1.2 Å off the site.", "Formation energy, not settled: 0.93 eV with the Fermi level in mid-gap (−1.77 eV at the valence-band top and −1.26 eV at the conduction-band bottom), under the conditions of growth that favour the defect most, with chemical potentials, counted from the elements at 0 K, of 0.00 eV for Sb and −2.34 eV for Rb, in equilibrium with elemental Sb and solid Rb₂Sb₄S₇ (structure by analogy). Under the conditions that favour it least, it costs 0.63 eV more. Where the energy is below zero, the defect would form until it had moved the Fermi level.", "At a charge of +1 the defect can capture an electron from the conduction-band bottom, which frees 1.44 eV. Its luminescence isn't settled, since its levels aren't, so these numbers are only for information. The atoms then move, by 17.1 amu^½ Å in mass-weighted distance, and give 0.93 eV to phonons, so the emission peaks at 0.51 eV. Of that relaxation, 0.19 eV is the correction for the cell's size, mostly for the ions' polarisation beyond it. The motion and its forces are only those within the cell. By the forces that set off that motion, the phonons' mean energy is 10 meV, and so the Huang–Rhys factor is 90. That makes the band 0.23 eV wide at half its height in the cold, and 0.52 eV at 300 K. The two states' parabolas cross 0.07 eV up, which is the classical barrier to capture without light. Any error in HSE06's gap passes into these energies. This capture is at the level (+1/0), 1.25 eV above the valence-band top and 1.44 eV below the conduction-band bottom. That isn't among the levels above, since the state at a charge of +1 misses being stable by 0.21 eV where it comes nearest. In that state, with one unpaired electron and 57% of the atoms' spin on one Sb, it has 5 S at 2.40 to 3.04 Å and 1 Sb at 4.10 Å, where Rb had 7 S at 3.32 to 3.53 Å and 3 Sb at 3.81 to 3.97 Å (of which 2 Sb are now 4.27 to 4.46 Å away and 2 S are now 3.99 to 4.49 Å away), and lies 0.9 Å off the site.", "At a charge of +4 and 0 at least one starting structure didn't settle, or rearranged the whole cell, and is left out. It didn't settle on every site, so a lower one may have been missed.", "These further numbers aren't settled. Another state at a charge of +4 isn't counted, since the whole cell rearranged. If it is counted, then by r²SCAN+rVV10's own states, at +4, +2, +1, 0, −1, −2, −3 and −4, (+4/+2) lies 0.33 eV above the valence-band top.", "The remaining notes are on the crystal's structure and ground state.", "Only estimates put some other structures of this formula higher, so one may still be lower. They rest partly on a stored DFT result in our DFT code's r²SCAN, shifted by a fit to the scale of our DFT code's r²SCAN+rVV10, and partly on a structure that a learned potential relaxed, and DFT didn't."], "on_the_method": {"known_error": "This sort of defect wasn't checked systematically, but donors' levels deeper than 0.1 eV were 0.4 eV from measured ones on average, and anion vacancies' 0.6 eV; formation energies were 0.5 eV off for Schottky and Frenkel pairs, nearly all in halides, and a like calculation of neutral oxygen vacancies was 0.8 eV off."}}, "run_times": {"this_property": ["Our DFT code, r²SCAN single point (16 atoms, 24 k-points): 12 s on 4 vCPUs (AMD EPYC).", "Our DFT code, r²SCAN single point (16 atoms, 100 k-points): 13 s on 16 vCPUs (AMD EPYC).", "Our DFT code, r²SCAN single point with band energies, 3 runs (16 atoms, 24 k-points): from 10 s (bands at 15 k-points) to 16 s (bands at 109 k-points) on 16 vCPUs (AMD EPYC), summing to 38 s.", "Our DFT code, HSE06 single point with band energies (16 atoms, 24 k-points, bands at 4 k-points): 2.9 min on 32 vCPUs (Intel Xeon).", "Our DFT code, r²SCAN single point with band energies (16 atoms, 50 k-points, bands at 4 k-points): 7 s on 16 vCPUs (AMD EPYC).", "Our DFT code, r²SCAN DFPT Γ-point phonons, permittivity and Born charges with their ground state (16 atoms, 40 k-points, further k-points of its own for the field's response): 43 s on 16 vCPUs (AMD EPYC).", "Our DFT code, r²SCAN DFPT Γ-point phonons with their ground state (16 atoms, 160 k-points): 4.2 min on 16 vCPUs (Intel Xeon).", "pydefect, finite-size charge corrections, 41 runs: 2 s each on 4 vCPUs, summing to 82 s.", "Its runs, timed or not, include those on the perfect crystal, and any on an element, but not those behind its hull of competing phases."]}}